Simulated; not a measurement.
{"formula": "C7H19IN2", "space_group": "P2_1", "property": "Bader charges", "method": {"name": "r²SCAN+rVV10, with Bader's analysis of the density", "program": "our DFT code", "known_error": "In our tests on over 100 crystals, our DFT code's and VASP's mean charges of an element differed by 0.01 e in the median, and by about 0.3 e at most, in perchlorates, where our DFT code's match a calculation with all the electrons."}, "notes": ["Sites are numbered by element in the order of the structure's list, and are given only where an element's atoms differ by 0.05 e or more.", "A Bader charge is not an oxidation state: in a salt it's usually smaller, and in an alloy it also counts how the atoms share the space.", "Our own script averages the atoms' charges, and gives any maximum of the density on a bond between two like atoms of a non-metal or metalloid to those atoms.", "The values leave out spin–orbit coupling.", "The remaining notes are on the crystal's structure and ground state.", "In a crystal of molecules, the gap in r²SCAN+rVV10 was typically 35 to 45% narrower than by G₀W₀ in our tests.", "With spin–orbit coupling a gap in r²SCAN+rVV10 is usually too narrow, so it needn't be nearer the real one than the gap without."], "structure": {"cell": {"a": 5.43, "b": 18.203, "c": 5.395, "beta": 97.83}, "sites": [["C", "2a", 0.052, 0, 0.3009], ["C", "2a", 0.0922, 0.0627, 0.4891], ["C", "2a", 0.0984, 0.6425, 0.2013], ["C", "2a", 0.1402, 0.581, 0.3936], ["C", "2a", 0.2591, 0.9142, 0.0168], ["C", "2a", 0.2884, 0.9793, 0.1945], ["C", "2a", 0.3285, 0.659, 0.0797], ["H", "2a", -0.0197, 0.9525, 0.3937], ["H", "2a", 0.055, 0.1276, 0.9444], ["H", "2a", 0.038, 0.6924, 0.2898], ["H", "2a", 0.0937, 0.5149, 0.8524], ["H", "2a", 0.0227, 0.8469, 0.1994], ["H", "2a", 0.1114, 0.9229, 0.8608], ["H", "2a", 0.1577, 0.112, 0.4004], ["H", "2a", 0.1328, 0.7082, 0.7678], ["H", "2a", 0.2043, 0.5312, 0.3064], ["H", "2a", 0.2428, 0.0477, 0.6375], ["H", "2a", 0.2157, 0.7968, 0.0346], ["H", "2a", 0.2914, 0.5965, 0.5406], ["H", "2a", 0.3233, 0.8389, 0.3061], ["H", "2a", 0.3522, 0.0262, 0.0933], ["H", "2a", 0.3887, 0.6087, 0.9925], ["H", "2a", 0.429, 0.7297, 0.8087], ["H", "2a", 0.4375, 0.9672, 0.3476], ["H", "2a", 0.4311, 0.9031, 0.9396], ["H", "2a", 0.4812, 0.6759, 0.2224], ["N", "2a", 0.197, 0.846, 0.1464], ["N", "2a", 0.2802, 0.7193, 0.8998], ["I", "2a", 0.2627, 0.3132, 0.4318]], "relaxed_in": "r²SCAN+rVV10", "starting_structure": "a measured one from the Crystallography Open Database"}, "values": {"mean_charges_e": {"C": 0.11, "H": 0.12, "N": -1.15, "I": -0.72}, "charges_of_unlike_sites_e": {"C1": 0.01, "C2": 0.03, "C3": 0.02, "C4": 0.03, "C5": 0.29, "C6": 0.02, "C7": 0.36, "H1": 0.01, "H2": -0.01, "H3": 0.01, "H4": -0.01, "H5": 0.44, "H6": 0.05, "H7": -0.01, "H8": 0.38, "H9": -0.01, "H10": -0.01, "H11": 0.53, "H12": -0.01, "H13": 0.44, "H14": 0.0, "H15": -0.02, "H16": 0.4, "H17": 0.02, "H18": 0.06, "H19": 0.03}, "mean_basin_volumes_Å3": {"C": 8.2, "H": 6.2, "N": 13.9, "I": 57.0}}, "ground_state": {"method": "r²SCAN+rVV10", "program": "our DFT code", "energy_above_hull_meV_per_atom": 52, "magnetic_order": "none"}, "notes_on_the_results": {"notes": ["The remaining notes are on the crystal's structure and ground state.", "Its volume ends 7% smaller than in the measured structure from which it began. The calculation leaves out thermal and zero-point expansion."]}, "run_times": {"this_property": ["Our DFT code, r²SCAN+rVV10 single point with Bader charges (58 atoms, 72 k-points): 37 s on 16 vCPUs (AMD EPYC)."]}}